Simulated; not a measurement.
{"formula": "SrCa2N2", "space_group": "P-3m1", "property": "infrared spectrum", "method": {"name": "r²SCAN, from the harmonic vibrations at Γ and the Born charges", "program": "dft", "known_error": "In our tests of r²SCAN on 200 measured infrared and Raman lines of 41 crystals, half of the frequencies were within 1.6% and nine in ten within 7%, soft ones worst, but no intensity was compared with a measurement."}, "notes": ["By symmetry, the optical modes are 2A1g + 2Eg, seen in Raman spectra alone; and 2A2u + 2Eu, seen in infrared spectra alone.", "Only a few kinds of bond are examined in naming a mode's motion, so it may also stretch others.", "The lines are at their harmonic, transverse frequencies. Stability away from Γ wasn't calculated. Intensities are areas, averaged over directions and for a mole of the formula as it's written. A relative one has the largest as 100, and is null where symmetry forbids the line. Brackets give the direction of the field that is absorbed. Only the main shares of the kinetic energy are given.", "The remaining notes are on the crystal's structure and ground state.", "The gap in r²SCAN is typically 20 to 30% too narrow, by our tests."], "structure": {"cell": {"a": 3.973, "c": 6.75}, "sites": [["Sr", "1a", 0, 0, 0], ["Ca", "2d", "1/3", "2/3", 0.3515], ["N", "2d", "1/3", "2/3", 0.7442]], "relaxed_in": "r²SCAN", "starting_structure": "a calculated one from the Alexandria database"}, "values": {"infrared_active_lines": 4, "strongest_line_cm-1": 366, "its_intensity_km_per_mol": 2838, "total_intensity_km_per_mol": 4653, "highest_polar_longitudinal_frequency_cm-1": 535, "lines": [{"frequency_cm-1": 88, "symmetry": "Eu (⊥ c)", "relative_intensity": 11, "raman_active": false, "kinetic_energy": "Sr 55%, Ca 30%"}, {"frequency_cm-1": 171, "symmetry": "Eg", "relative_intensity": null, "raman_active": true, "kinetic_energy": "Ca 74%, N 26%"}, {"frequency_cm-1": 180, "symmetry": "A2u (∥ c)", "relative_intensity": 37, "raman_active": false, "kinetic_energy": "N 69%, Sr 31%"}, {"frequency_cm-1": 210, "symmetry": "A1g", "relative_intensity": null, "raman_active": true, "kinetic_energy": "Ca 85%"}, {"frequency_cm-1": 231, "symmetry": "A2u (∥ c)", "relative_intensity": 16, "raman_active": false, "kinetic_energy": "Ca 58%, Sr 25%, N 17%"}, {"frequency_cm-1": 366, "symmetry": "Eu (⊥ c)", "relative_intensity": 100, "raman_active": false, "kinetic_energy": "N 71%, Ca 29%", "motion": "stretches Ca–N"}, {"frequency_cm-1": 366, "symmetry": "Eg", "relative_intensity": null, "raman_active": true, "kinetic_energy": "N 74%, Ca 26%", "motion": "stretches Ca–N"}, {"frequency_cm-1": 407, "symmetry": "A1g", "relative_intensity": null, "raman_active": true, "kinetic_energy": "N 85%"}]}, "ground_state": {"method": "r²SCAN", "program": "dft", "energy_above_hull_meV_per_atom": 37, "magnetic_order": "none"}, "notes_on_the_results": {"notes": ["The Born charges, as means over directions and each element's atoms, are 2.30 for Sr, 1.92 for Ca and −3.07 for N."]}, "run_times": {"this_property": ["r²SCAN DFPT Γ-point phonons, permittivity and Born charges with their ground state (5 atoms, 196 k-points, further k-points of its own for the field's response): 14 s on 16 vCPUs (AMD EPYC)."]}}